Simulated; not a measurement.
{"formula": "ScVO4", "space_group": "I4_1/a", "property": "elastic stiffness", "method": {"name": "r²SCAN, from the stresses under strains of about 1% with the atoms relaxed, at 0 K", "program": "dft", "known_error": "In our tests of r²SCAN on semiconductors and insulators without moments, the bulk modulus was typically 6% from the measured one (167 crystals), and the shear modulus 4%, mostly too high (57)."}, "notes": ["The constants are the independent ones, in Voigt's notation, with x along a and y in the plane of a and b.", "The first three moduli are a polycrystal's, as Hill's means of Reuss's and Voigt's bounds, and they give the sound speeds and the Debye temperature. The hydrostatic bulk modulus is a single crystal's, in the limit of zero pressure. The minimum conductivity is Cahill's estimate of what vibrations alone would carry in the same solid fully disordered, at high temperature, and isn't the crystal's.", "An elastically stable crystal can still have unstable vibrations.", "The remaining notes are on the crystal's structure and ground state.", "In our tests on thirteen oxides of pentavalent V, the gap in r²SCAN was from 13% narrower than the measured one to 30% wider, and more often wider."], "values": {"bulk_modulus_GPa": 174, "shear_modulus_GPa": 52.7, "young_modulus_GPa": 144, "poisson_ratio": 0.36, "elastically_stable": true, "elastic_constants_GPa": {"C11": 311, "C12": 147, "C13": 111, "C33": 235, "C44": 47.1, "C66": 41.8, "C16": 34.0}, "density_g_per_cm3": 4.25, "hydrostatic_bulk_modulus_GPa": 172, "bulk_modulus_bounds_GPa": [172, 177], "shear_modulus_bounds_GPa": [45.6, 59.8], "universal_anisotropy_index": 1.6, "bulk_over_shear_modulus": 3.31, "young_moduli_along_x_y_z_GPa": [167, 167, 181], "linear_compressibilities_along_x_y_z_per_TPa": [1.49, 1.49, 2.84], "longitudinal_sound_speed_km_per_s": 7.59, "transverse_sound_speed_km_per_s": 3.52, "mean_sound_speed_km_per_s": 3.97, "debye_temperature_K": 541, "minimum_lattice_thermal_conductivity_W_per_m_K": 1.7}, "measured": ["Measured on ScVO4 (zircon, I41/amd): bulk modulus 178 GPa (300 K, high-pressure powder XRD).", "Measured on ScVO4 (I41/amd): density 3600 kg/m³.", "Measured on ScVO4 (I41/amd): density 3.6 g/cm³."], "structure": {"origin_choice": 2, "cell": {"a": 4.851, "c": 10.619}, "sites": [["Sc", "4a", 0, 0.25, 0.125], ["V", "4b", 0, 0.25, 0.625], ["O", "16f", 0.1618, 0.0111, 0.2928]], "relaxed_in": "r²SCAN", "starting_structure": "a guess, made by putting other elements into a known structure and scaling its cell"}, "ground_state": {"method": "r²SCAN", "program": "dft", "energy_above_hull_meV_per_atom": 24, "magnetic_order": "none"}, "notes_on_the_results": {"notes": ["The remaining notes are on the crystal's structure and ground state.", "The crystal's relaxation began in space group C2/c with 12 atoms in the primitive cell, and ended within 0.03 Å of the higher symmetry of space group I4_1/a.", "The crystal lies 24 meV per atom above another structure of this formula, a measured one (COD 4501809) in space group I4_1/amd."]}, "run_times": {"this_property": ["r²SCAN relaxation in a fixed cell for the elastic constants, 4 runs (12 atoms, 144 k-points, 5 steps): 10 to 12 s each on 16 vCPUs (AMD EPYC), summing to 45 s.", "r²SCAN relaxation in a fixed cell for the elastic constants (12 atoms, 144 k-points, 1 step): 7 s on 4 vCPUs (AMD EPYC).", "Together these used 12 vCPU-minutes."]}}